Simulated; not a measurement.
{"formula": "ScTiGa2", "space_group": "P4/mmm", "property": "magnetic ground state among collinear orders", "method": {"name": "r²SCAN", "program": "dft", "known_error": "On metals with no moment on V to Ni or in an f shell in our tests, it told rightly whether a magnet has a net moment or is an antiferromagnet in 4 of 7, gave moments to 7 of 18 that have no magnetic order, and made weak magnets' moments several times too large. Its competing phases and elements may have used any of our builds. Put on one zero, their energies agreed within 0.13 meV per atom in nine of ten, but about one magnetic run in fifty ended in another state."}, "notes": ["The moments are spins alone, and a site's is that within a sphere whose radius is about 0.4 of its atom's shortest bond.", "r²SCAN can give a metal moments that are too large, or that the real one lacks, and can choose the wrong order."], "caution": "Some of these results are doubtful; see the notes after them.", "structure": {"cell": {"a": 2.909, "c": 7.977}, "sites": [["Sc", "1a", 0, 0, 0], ["Ti", "1b", 0, 0, 0.5], ["Ga", "2h", 0.5, 0.5, 0.2618]], "relaxed_in": "r²SCAN", "starting_structure": "a calculated one from the Alexandria database"}, "values": {"magnetic_order": "antiferromagnetic", "kind_of_order_is_decided_in_this_method": false, "net_moment_μB_per_formula_unit": 0.0, "site_moments_μB": {"Sc": [0.34, -0.34]}, "list_of_orders": [{"order": "the ground state's order (spins opposed in none of the Sc–Sc pairs at 2.91 Å and all at 7.98 Å)", "energy_meV_per_magnetic_atom": -0.9}, {"order": "parallel spins", "energy_meV_per_magnetic_atom": 0}, {"order": "spins opposed in none of the Sc–Sc pairs at 2.91 Å and half at 7.98 Å", "energy_meV_per_magnetic_atom": 0.1}, {"order": "spins opposed in 1/4 of the Sc–Sc pairs at 2.91 Å and none at 7.98 Å", "energy_meV_per_magnetic_atom": 12.5}]}, "ground_state": {"method": "r²SCAN", "program": "dft", "energy_above_hull_meV_per_atom": 55}, "notes_on_the_results": {"notes": ["By their coarse meshes of k-points, the list's energies can be several meV off.", "The magnetic order is undecided, since the lowest states are too close to rank with confidence. One of them has a net moment of 0.4 μB per formula unit, and the values are for another. Spins are parallel out to 6.50 Å, and opposed in all of the Sc–Sc pairs at 7.98 Å and in none at 8.23 Å. The spins form alternating (001) layers, 8.0 Å apart.", "This is the lowest state found from nine collinear starts. The list's distances and energies, per Sc, are from rougher runs with fewer k-points, on the structure relaxed from parallel spins. With the full k-points, and relaxed only where that promised a gain, this state lies 0.6 meV per Sc below parallel spins. Relaxing this order promised next to no gain, so its structure is the one to which the parallel start relaxed. The list leaves out further states, from +17.6 up."]}}